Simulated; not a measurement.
{"formula": "Na2SrAl4Si4O16", "space_group": "Iba2", "property": "refractive index and optical absorption", "method": {"name": "r²SCAN by independent particles, moved to HSE06's gap, without excitons, local fields, phonons or spin–orbit coupling", "program": "dft", "known_error": "In our tests on 54 crystals with direct gaps over 1.2 eV, it missed the refractive index measured below the gap by 3% on average, while Abbe numbers were about a quarter too high, and absorption near the edge was often only half the measured."}, "notes": ["The onsets share the error of HSE06's gap. In our tests on 19 crystals other than halides to which it gave over 6 eV, HSE06 missed the measured gap, mostly an edge of absorption, by 0.65 eV on average, and was usually too narrow.", "The remaining notes are on the crystal's structure and ground state.", "The gap in r²SCAN is typically 20 to 30% too narrow, by our tests."], "values": {"refractive_index_at_long_wavelengths": 1.55, "electronic_permittivity": 2.39, "refractive_index_at_589_nm": 1.56, "refractive_index_at_589_nm_by_polarisation": {"along a": 1.55, "along b": 1.56, "along c": 1.56}, "birefringence_at_long_wavelengths": 0.005, "birefringence_at_589_nm": 0.005, "abbe_number": 76, "onset_of_direct_absorption_at_1_per_μm_eV": 7.4, "onset_above_band_gap_eV": 0.78, "onset_of_direct_absorption_at_10_per_μm_eV": 8.16, "direct_absorption_at_589_nm_per_μm": 0, "efficiency_of_an_ideal_solar_cell_0.5_μm_thick_by_direct_absorption_percent": 0.0}, "measured": ["Measured: refractive index 1.563 (stronalsite, at 589 nm, least principal value).", "Measured: refractive index 1.574 (stronalsite, at 589 nm, greatest principal value)."], "structure": {"cell": {"a": 8.416, "b": 9.863, "c": 16.753}, "sites": [["Na", "8c", 0.0385, 0.177, 0], ["Sr", "4a", 0, 0, 0.2503], ["Al", "8c", 0.0692, 0.3078, 0.3411], ["Al", "8c", 0.2232, 0.4527, 0.0936], ["Si", "8c", 0.0758, 0.2998, 0.6585], ["Si", "8c", 0.237, 0.4475, 0.9062], ["O", "8c", 0.0028, 0.2799, 0.7464], ["O", "8c", 0.0529, 0.354, 0.0939], ["O", "8c", 0.0779, 0.357, 0.9083], ["O", "8c", 0.1143, 0.1427, 0.3735], ["O", "8c", 0.1197, 0.1458, 0.6305], ["O", "8c", 0.2169, 0.0038, 0.4964], ["O", "8c", 0.2249, 0.405, 0.6567], ["O", "8c", 0.2265, 0.4235, 0.3459]], "relaxed_in": "r²SCAN", "starting_structure": "a measured one from the Crystallography Open Database"}, "ground_state": {"method": "r²SCAN", "program": "dft", "energy_above_hull_meV_per_atom": 0, "magnetic_order": "none"}, "notes_on_the_results": {"notes": ["Every transition is moved up by 1.14 eV, which makes the least direct gap 6.63 eV, as in HSE06. That is also its band gap.", "The transition across r²SCAN's least direct gap, at Γ, is weak: its Kane energy 2|p|²/m is 0.02 eV, as a mean over polarisations (0.00 along a, 0.07 along b and 0.00 along c). The first transition at that point whose mean Kane energy is 1 eV or more lies 1.02 eV higher.", "Direct absorption that is under 1 per μm, but can still matter in a thick piece, begins at the least direct gap of 6.63 eV.", "Some polarisation reaches 1 per μm at 7.21 eV, and at 7.73 eV all of them do, a spread of 0.52 eV. By axis, it is first reached at 7.21 eV along a, 7.36 eV along b and 7.73 eV along c.", "Up to 14 eV, the mean ε₂, smoothed by 0.1 eV, has peaks of 2.2 at 10.4 eV and 2.7 at 12.2 eV."]}, "run_times": {"this_property": ["HSE06 single point with band energies (54 atoms, 12 k-points, bands at 3 k-points): 49 s on 32 vCPUs (AMD EPYC).", "r²SCAN single point with independent-particle optics (54 atoms, 32 k-points, 315 bands, k·p interpolation between the k-points): 91 s on 16 vCPUs (AMD EPYC).", "r²SCAN single point with independent-particle optics (54 atoms, 32 k-points, 1 k-point for the optics, 108 empty bands): 34 s on 16 vCPUs (AMD EPYC).", "Together these used 59 vCPU-minutes."]}}